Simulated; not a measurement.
{"formula": "Mg6GaGe2", "space_group": "Immm", "property": "plasma frequency and Fermi velocity", "method": {"name": "r²SCAN", "program": "The DFT code and BoltzTraP2 26.3.1", "known_error": "In our tests on 28 metals, its plasma frequencies missed the measured ones by 13% in the median and were mostly too high, most of all in the magnets Fe and FeSn, at 1.7 and 2.6 times the measured."}, "notes": ["BoltzTraP2 interpolated the bands from 454 irreducible k-points. The sums over the Fermi surface are at 300 K, without spin–orbit coupling. The plasma frequency is Drude's, unscreened. All electrons are taken to have one mean free path λ, which isn't calculated. Correlations that make electrons heavier are left out."], "values": {"plasma_frequency_eV": 3.3, "rms_fermi_velocity_1e5_m_per_s": 5.99, "resistivity_times_mean_free_path_1e-16_ohm_m2": 28.6, "lowest_plasma_frequency_eV": 3.12, "highest_plasma_frequency_eV": 3.57, "resistivity_times_mean_free_path_along_best_axis_1e-16_ohm_m2": 24.9, "resistivity_times_mean_free_path_along_worst_axis_1e-16_ohm_m2": 31.7}, "structure": {"cell": {"a": 4.481, "b": 6.429, "c": 13.632}, "sites": [["Mg", "4g", 0, 0.2531, 0], ["Mg", "8l", 0, 0.2515, 0.3341], ["Ga", "2b", 0, 0.5, 0.5], ["Ge", "4j", 0.5, 0, 0.3327]], "relaxed_in": "r²SCAN", "starting_structure": "a calculated one, made by putting other elements into a structure from the Materials Project or the Crystallography Open Database and relaxing it with the learned potential PET-OMat"}, "ground_state": {"method": "r²SCAN", "program": "dft", "energy_above_hull_meV_per_atom": 31, "magnetic_order": "none"}, "notes_on_the_results": {"notes": ["The plasma frequency is 3.57 eV along a, 3.18 along c and 3.12 along b, with a root mean square of 3.30. On their own k-mesh, these sums have 0.25 states per eV and atom at the Fermi level.", "The resistivity times λ is 24.9 × 10⁻¹⁶ Ω m² along a, 30.3 along b and 31.7 along c, with a harmonic mean of 28.6."]}, "run_times": {"this_property": ["r²SCAN single point with band energies (9 atoms, 240 k-points, bands at 77 k-points): 16 s on 4 vCPUs (AMD EPYC).", "r²SCAN single point with band energies, 4 runs (9 atoms, 240 k-points): from 7 s (bands at 188 k-points) to 13 s (bands at 454 k-points) on 16 vCPUs (AMD EPYC), summing to 42 s.", "BoltzTraP2, band interpolation and Boltzmann transport, 3 runs (9 atoms, 4 bands): from 4 s (77 irreducible k-points) to 5 s (454 irreducible k-points) on 4 vCPUs (Intel Xeon), summing to 13 s.", "Together these used 13 vCPU-minutes."]}}